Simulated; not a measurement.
{"formula": "CsHfCl5", "space_group": "Immm", "property": "band gap", "method": {"name": "HSE06, without phonons or spin–orbit coupling, but for the values that name the coupling", "program": "dft"}, "notes": ["HSE06's band edges were sought on its k-mesh, at points where the ground state's bands lie at or near their edges, and where its own levels pointed to a narrower gap. So a place that symmetry doesn't fix is usually taken from those bands, and is only rough.", "The change that spin–orbit coupling makes to the gap is from HSE06 made self-consistent with it.", "Coordinates of k are in the reciprocal axes of the conventional cell."], "caution": "The crystal's structure or ground state is in some doubt; see the notes after the results.", "values": {"band_gap_eV": 4.59, "gap_type": "indirect", "valence_top_at": "near k = (0.51, 0, 0)", "conduction_bottom_at": "Γ", "least_direct_gap_eV": 4.77, "least_direct_gap_at": "near k = (0, 0.14, 0)", "band_gap_with_spin_orbit_eV": 4.49, "least_direct_gap_with_spin_orbit_eV": 4.66}, "structure": {"cell": {"a": 5.138, "b": 7.348, "c": 11.202}, "sites": [["Cs", "2a", 0, 0, 0], ["Hf", "2c", 0.5, 0.5, 0], ["Cl", "2d", 0.5, 0, 0.5], ["Cl", "8l", 0, 0.2346, 0.3503]], "relaxed_in": "r²SCAN+rVV10", "starting_structure": "a calculated one from the Alexandria database"}, "ground_state": {"method": "r²SCAN+rVV10", "program": "dft", "energy_above_hull_meV_per_atom": 77, "band_gap_eV": 3.71, "band_gap_with_spin_orbit_eV": 3.58, "magnetic_order": "none"}, "notes_on_the_results": {"notes": ["The remaining notes are on the crystal's structure and ground state.", "The crystal's strongest bonds, judged by their lengths, formed layers before its relaxation, and now form a three-dimensional network."], "on_the_method": {"known_error": "In our tests on ten ionic halides to which it gave 4 to 6 eV, HSE06 was 1.1 to 2.6 eV narrower than the measured band gap."}}, "run_times": {"this_property": ["HSE06 single point with band energies, 2 runs (7 atoms): 11 s (36 k-points, bands at 5 k-points) and 15 s (32 k-points, bands at 2 k-points) on 16 vCPUs (Intel Xeon).", "HSE06+SOC single point with band energies (7 atoms, 32 k-points, bands at 2 k-points): 74 s on 16 vCPUs (Intel Xeon).", "Together these used 27 vCPU-minutes."]}}